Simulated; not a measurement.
{"formula": "NiPt3Si4", "space_group": "P2_1/m", "property": "dilute substitutional solute", "of": {"solute": "P"}, "method": {"name": "r²SCAN supercell, relaxed in a fixed cell and corrected for its strain", "program": "dft", "known_error": "In pure non-magnetic metals, plain r²SCAN missed 22 measured heats of solution by 0.13 eV on average and up to 0.5, 32 changes of volume by 0.6 Å³ and up to 3.8, with transition metals' the worst, and 18 bindings with a vacancy by 0.07 eV and up to 0.2, and all three heats at saturation were 0.3 to 0.7 eV too high; no compound was checked."}, "notes": ["One atom of P took the place of one of Si or Pt or Ni in a supercell of 96 atoms that repeats every 11.0 Å, and the atoms were relaxed in the fixed cell. Each of eight unlike sites was calculated.", "No site between the atoms was calculated. Each relaxation kept its starting symmetry, so a lower form with less would have been missed. Zero-point motion and the entropy of vibrations are left out.", "An element's sites are numbered in the order in which the structure lists them.", "The values leave out spin–orbit coupling."], "structure": {"cell": {"a": 5.475, "b": 3.542, "c": 11.809, "beta": 90.08}, "sites": [["Ni", "2e", 0.002, 0.25, 0.3491], ["Pt", "2e", 0.5013, 0.25, 0.9006], ["Pt", "2e", 0.503, 0.25, 0.4035], ["Pt", "2e", 0.9995, 0.25, 0.841], ["Si", "2e", 0.306, 0.25, 0.7001], ["Si", "2e", 0.3152, 0.25, 0.217], ["Si", "2e", 0.82, 0.25, 0.0419], ["Si", "2e", 0.8422, 0.25, 0.5395]], "relaxed_in": "r²SCAN", "starting_structure": "an ordered model of a disordered alloy, made by putting other elements into a structure from the Materials Project or the Crystallography Open Database and relaxing it with the learned potential PET-OMat"}, "values": {"replaces": "Si", "site": ["Si", "2e", 0.8422, 0.25, 0.5395], "heat_of_solution_from_its_element_eV": 0.16, "chemical_potential_of_the_replaced_atom_for_that_heat_from_its_element_eV": -0.37, "heat_of_solution_at_saturation_eV": 0.84, "change_of_volume_Å3_per_solute_atom": 0.7}, "ground_state": {"method": "r²SCAN", "program": "dft", "energy_above_hull_meV_per_atom": 5, "magnetic_order": "none"}, "notes_on_the_results": {"notes": ["Its heat of solution on Si4 is 0.16 eV, counted from black P (space group Cmce; measured enthalpies usually start from red P or else from white P, which lies higher). That is for the growth of the host that favours the solute most, with a chemical potential, counted from the element at 0 K, of −0.37 eV for Si, in equilibrium with solid PtSi from the Materials Project and solid Ni₂Si from the Materials Project. It would be 0.48 eV on Si2, 0.57 eV on Si1, 0.66 eV on Si3, 1.55 eV on Pt3, 1.69 eV on Pt1, 1.79 eV on Ni and 2.20 eV on Pt2, in the growth that favours each. So those differences aren't site preferences. In a growth in which the host is poorest in Si, the P prefers the site of Si4 to that of Pt3 by 1.69 eV. In a growth in which the host is poorest in Pt, the P prefers the site of Si4 to that of Pt3 by 1.10 eV. In a growth in which the host is poorest in Ni, the P prefers the site of Si4 to that of Pt3 by 1.10 eV. At saturation the heat on Si4 is 0.84 eV, with chemical potentials, counted from the elements at 0 K, of −0.69 eV for P and −0.37 eV for Si, in equilibrium with solid PtSi from the Materials Project, solid PtP₂ from the Materials Project and solid Ni₂Si from the Materials Project. The higher that is, the less dissolves.", "Relaxing moves the nearest atoms: 3 Ni by 0.02 Å inwards on average; 3 Pt by 0.01 Å outwards on average; 2 Si by 0.03 Å outwards on average. By the cell's stress and the host's bulk modulus, each atom of P would swell the crystal by 0.7 Å³, or 5% of a mean atom's volume. No moment was put on the solute."]}, "run_times": {"this_property": ["Choice of a supercell: 2 s on 16 vCPUs (Intel Xeon).", "r²SCAN single point, 19 runs: from 23 s (16 atoms, 648 k-points) to 6.3 min (96 atoms, 108 k-points) on 16 vCPUs (AMD EPYC), summing to 65 min.", "r²SCAN relaxation in a fixed cell, 16 runs (96 atoms, 12 k-points): from 75 s (4 steps) to 3.3 min (10 steps) on 16 vCPUs (AMD EPYC), summing to 32 min.", "Together these used 26 vCPU-hours.", "Its runs, timed or not, include those on the perfect crystal, but not any shared ones behind its elements' energies and its competing phases."]}}